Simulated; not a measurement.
{"formula": "CaNiAl3", "space_group": "Pnma", "property": "Bader charges", "method": {"name": "r²SCAN, with Bader's analysis of the density", "program": "our DFT code", "known_error": "In our tests on over 100 crystals, our DFT code's and VASP's mean charges of an element differed by 0.01 e in the median, and by about 0.3 e at most, in perchlorates, where our DFT code's match a calculation with all the electrons."}, "notes": ["Sites are numbered by element in the order of the structure's list, and are given only where an element's atoms differ by 0.05 e or more.", "A Bader charge is not an oxidation state: in a salt it's usually smaller, and in an alloy it also counts how the atoms share the space.", "Our own script averages the atoms' charges, and gives any maximum of the density on a bond between two like atoms of a non-metal or metalloid to those atoms.", "Electrons between the atoms, as in an electride, count as an atom's unless the density has a maximum there."], "values": {"mean_charges_e": {"Ca": 1.29, "Ni": -3.5, "Al": 0.74}, "charges_of_unlike_sites_e": {"Al1": 1.01, "Al2": 0.36, "Al3": 0.85}, "mean_basin_volumes_Å3": {"Ca": 14.3, "Ni": 29.2, "Al": 15.2}}, "structure": {"cell": {"a": 8.16, "b": 4.028, "c": 10.846}, "sites": [["Ca", "4c", 0.1823, 0.25, 0.0047], ["Ni", "4c", 0.115, 0.25, 0.3587], ["Al", "4c", 0.0514, 0.25, 0.5823], ["Al", "4c", 0.3522, 0.25, 0.7266], ["Al", "4c", 0.3874, 0.25, 0.2741]], "relaxed_in": "r²SCAN", "starting_structure": "a calculated one from the Alexandria database"}, "ground_state": {"method": "r²SCAN", "program": "our DFT code", "energy_above_hull_meV_per_atom": 16, "magnetic_order": "none"}, "run_times": {"this_property": ["Our DFT code, r²SCAN single point with Bader charges (20 atoms, 264 k-points): 28 s on 16 vCPUs (AMD EPYC)."]}}